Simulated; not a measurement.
{"defect": "a dangling bond on N, backed by two Ga and one Al", "passivant": "H", "place": "1.1 Å into the Al₀.₂₅Ga₀.₇₅N from interface 2, the N face, (000-1), of Al₀.₂₅Ga₀.₇₅N under SiO₂", "stack": "SiO₂ on the polar faces of Al₀.₂₅Ga₀.₇₅N", "series": ["one dangling bond's passivants (at H175, a dangling bond on N, backed by two Ga and one Al) in a stack of SiO₂ on the polar faces of Al₀.₂₅Ga₀.₇₅N, by the passivant", "H on the dangling bonds in a stack of SiO₂ on the polar faces of Al₀.₂₅Ga₀.₇₅N"], "model": "The clean cell has 266 atoms and is 11.5 × 11.5 Å in the plane. It repeats 12 Å of Al₀.₂₅Ga₀.₇₅N and 13 Å of amorphous SiO₂, with no vacuum. In the plane the Al₀.₂₅Ga₀.₇₅N has r²SCAN's lattice constant of GaN (a = 3.184 Å). About a quarter of each plane's cations are Al, at random, but its band edges are an ordered alloy's. The film is one small, fully bonded network of about 2.3 g/cm³, which stands in for the glass. Interface 1 has nine Ga–O and three Al–O bonds to the film. Interface 2 has seven N–Si and four N–Ga bonds to the film, with four Ga atoms in the film beside it. Both faces' bonding was chosen by counting electrons, to fill every bond and to offset the crystal's polarisation. The cell has one threefold Al atom and three threefold O atoms. The cell began with the bonds of a model of SiO₂ on the polar faces of GaN. That is one of 48 networks that were annealed by switching bonds under a model of springs, with six H atoms on chosen sorts of site. The learned potential PET-MAD relaxed the lowest, and r²SCAN chose among eight for a low energy, a clean gap, a small field in the channel and a usual density. The cell was aged until 47 anneals and pushes with PET-MAD proposed nothing that r²SCAN put 0.01 eV lower. r²SCAN then relaxed its atoms and its period. A real interface has many local structures, and this is only one.", "method": "Plane-wave PAW DFT in our DFT code, with waves that fade out about a cutoff of 510 eV and end at 561, the one k-point (¼, ¼, ¼) and 0.01 eV of Gaussian smearing. The meta-GGA r²SCAN and the screened hybrid HSE06 each relaxed all the atoms, at a fixed lattice. The learned potential PET-MAD, which knows no charge, relaxed 12 starts of the bare defect and 13 with the passivant, and proposed their forms. Rough neutral single points, and then the relaxed states' orbitals, suggested which charges could be stable with the Fermi level between about -0.9 and 5.3 eV on HSE06's scale below. No charge past ±4 was tried, nor past ±2 in a cell that differs from the clean one only by an O atom or an added H. r²SCAN relaxed the likeliest forms, and any that were built by rule, with the charge +3, +2, +1, 0 or −1 when bare and 0 with the passivant. In each charge that the passivated one held, it also relaxed any new form among the lowest two that another learned potential found from those forms and 32 or more distortions. HSE06 relaxed the lowest of them, and further starts. Each charge's lowest state was then solved again with a free spin and a search for lower electronic states. A charge counts only if it stays at the defect, and its periodic images are removed by this study's own solution of Komsa and Pasquarello's model for layered dielectrics. The single points are only of the charges that HSE06 holds. So small a cell can't show a shallow level. A layer's band edges are calculated apart, in the same functional on a k-mesh, and lined up by the potential at its inner atoms. They are the bulk material's, and lack a thin layer's confinement, though a monolayer's are those of the lone sheet. A crystal's have r²SCAN's shift from spin–orbit coupling, which nothing else has, and a glass's lie in the tails of its bands. No energy has vibrations or temperature.", "known_errors": "Against 10 measured activation energies of H₂'s reaction with dangling bonds and of the H's loss, with zero-point terms, HSE06 was 0.35 eV off on average (16% of their size). That missed our marks, but beat predicting no change between like cases. The others' mean misses were: HISS 0.36 eV (17%), r²SCAN 0.39 eV (18%). At the Si and Ge of a channel, its barriers counted from H₂ in the gas were on average 0.33 eV too low (21%), and its energies to free an H atom 0.48 eV too high (18%). Some of the measured barriers count from H₂ dissolved in the oxide, which could move that first error by 0.1 eV (6%) either way. Those are all in Si, SiGe, SiC or SiO₂, and no other material's, passivant's or step's energy was checked. r²SCAN's anharmonic X–H stretches were on average 2.6% from 12 measured ones, some of them on free surfaces. That failed our check, as it did no better between like cases than predicting no change. Against 10 measured levels of dangling bonds at Si and SiC under SiO₂, HSE06 was 0.58 eV off on average (28% of the gap). That failed our check, as it did no better between like cases than predicting no change. On Si its +1/0 levels were on average 0.31 eV too low (28%), and its 0/−1 levels 0.13 eV too high (12%). On SiC those of a C adatom over a second-layer C, which may not be the measured centre, were 2.01 eV too high (62%). On the hollow site, which was tried afterwards, its +1/0 level was 0.43 eV too low (13%), and its 0/−1 level 0.92 eV too high (28%). Against 46 measured levels of main-group defects in bulk crystals, placed in the middle of such stacks' channels, HSE06 gave a value for 43, and was 0.13 eV off on average (7% of the gap). That missed our marks, but beat predicting no change between like cases. Against 24 measured levels of transition metals placed likewise, HSE06 was 0.18 eV off on average (13% of the gap). That passed our check. Against 9 measured levels in insulators, which are less surely assigned, HSE06 gave a value for 7, and was 0.54 eV off on average (8% of the insulator's calculated gap), mostly too low. That missed our marks, but beat predicting no change between like cases. Against 36 measured valence offsets at insulators, HSE06 was 0.73 eV off on average (36% of their size), mostly too low. That missed our marks, but beat predicting no change between like cases. HSE06's isotropic hyperfine couplings were a median of 22% from 9 measured ones. That missed our marks, but beat predicting no change between like cases. This stack's HSE06 barrier for holes from Al₀.₂₅Ga₀.₇₅N into amorphous SiO₂, at its (0001) face, is 2.27 eV (70%) under one laboratory's measurement. A 4×4 k-mesh moved r²SCAN's formation energies of seven defects by up to 0.03 eV (about 1%) in a stack on Si that is 12 Å wide, and a Si vacancy's by 0.18 eV (about 5%) in one of 11 Å. The search for forms had one round unless the method says two, and it can miss a lower one, above all in a glass. After one round, a harder search put some charge over 0.1 eV lower in r²SCAN in 18 of 70 random defects, by 0.55 eV on average (19% of those formation energies) and up to 1.3. After two, a third round did so in 8 of 50 others, by 0.47 eV on average (23% of those formation energies) and up to 1.0. A state with fewer than two unpaired electrons had our DFT code's light search for lower electronic states, and its standard one lowered none of 180 such states. In 139 defects, VASP's r²SCAN levels on the same structures differed by 0.02 eV on average (0.8% of the first layer's HSE06 gap). In 73 cases drawn at random, a wider search from another seed found a passivated form over 0.1 eV lower in r²SCAN for 21, by up to 3.44 eV (74% of its binding energy). In 69 cases, VASP's r²SCAN binding energy on the same structures differed by 0.03 eV on average (0.5%).", "notes": ["The passivated site is the clean stack's own, which was built round this H.", "In each charge the search preferred forms in which the passivant stays as a cap on that atom. One with other bonds can be lower.", "The lone interstitial: In HSE06's charge +1 it brings the new bonds N14–Ga59, Al30–O166 and N74–H267. In HSE06's charge −1 it brings the new bonds Al53–H267, Al56–H267 and Ga58–H267.", "With the passivant: No other charge was run, as no form had an orbital at the defect that could take one in that range. This cell can't show a shallow level."], "conventions": "Edges, levels and orbitals count from each functional's own valence edge of Al₀.₂₅Ga₀.₇₅N, where that layer comes nearest to the bare defect, though a lone interstitial inside that layer counts from the edge at its own place. A built-in field makes that edge vary with depth, which moves any energy that changes the charge. A binding energy is what it takes to remove the passivant, and a reaction energy is negative where passivation gives energy off. An energy at an edge or at mid-gap has the Fermi level there in Al₀.₂₅Ga₀.₇₅N, and each defect in its lowest held charge. Atoms keep their numbers in the clean stack, added ones follow those, and z runs across the layers. Each near atom is at its periodic image nearest the defect, so a bond may cross the cell's edge. An IAO charge is an atom's charge in our DFT code's intrinsic atomic orbitals.", "band_edges_eV": {"HSE06": {"Al₀.₂₅Ga₀.₇₅N": {"valence": 0.0, "conduction": 3.72}, "amorphous SiO₂": {"valence": -0.88, "conduction": 6.59}}, "HISS": {"Al₀.₂₅Ga₀.₇₅N": {"valence": 0.0, "conduction": 4.6}, "amorphous SiO₂": {"valence": -1.09, "conduction": 7.45}}, "TASK": {"Al₀.₂₅Ga₀.₇₅N": {"valence": 0.0, "conduction": 3.68}, "amorphous SiO₂": {"valence": -0.72, "conduction": 7.78}}, "r²SCAN": {"Al₀.₂₅Ga₀.₇₅N": {"valence": 0.0, "conduction": 2.9}, "amorphous SiO₂": {"valence": -0.59, "conduction": 5.77}}, "G₀W₀ from HSE06, in the bulk crystal, on HSE06's scale, with no like correction to the defect's levels": {"known_error": "G₀W₀'s edges aren't shown to be better than the hybrids'. It has no vertex terms or vibrations, its gap of Si is 1.41 eV, or 26% over the 1.12 measured at room temperature, and a start from r²SCAN made seven crystals' gaps 6 to 15% narrower.", "Al₀.₂₅Ga₀.₇₅N": {"valence": -0.83, "conduction": 3.65}}}, "binding_energy_eV": {"against a free H atom": {"with both in charge 0": {"HSE06": 4.96, "HISS": 4.99, "r²SCAN": 4.9}, "at the valence edge": {"HSE06": 4.96, "HISS": 4.99, "r²SCAN": 4.9}, "at mid-gap": {"HSE06": 4.85, "HISS": 4.9, "r²SCAN": 4.69}, "at the conduction edge": {"HSE06": 2.99, "HISS": 2.6, "r²SCAN": 3.24}}, "against interstitial H, as found at one place 4.8 Å into the Al₀.₂₅Ga₀.₇₅N": {"at the valence edge, where HSE06 gives that the charge +1": {"HSE06": 1.62, "r²SCAN": 2.1}, "at mid-gap, where HSE06 gives that the charge +1": {"HSE06": 3.37, "r²SCAN": 3.34}, "at the conduction edge, where HSE06 gives that the charge −1": {"HSE06": 1.83, "r²SCAN": 2.23}}}, "reaction_energy_at_mid-gap_eV": {"exchanging atoms with H₂ molecules": {"HSE06": -2.59, "HISS": -2.63, "r²SCAN": -2.36}}, "effect on the gap of Al₀.₂₅Ga₀.₇₅N": {"bare, it has a deep level in the gap; with the passivant, it is neutral across the gap": ["HSE06", "HISS", "r²SCAN"]}, "lowest_held_charges_as_the_Fermi_level_rises_through_that_gap": {"bare": {"HSE06": ["0", "−1"], "HISS": ["0", "−1"], "TASK": ["0", "−1"], "r²SCAN": ["0", "−1"]}, "passivated": {"HSE06": ["0"], "HISS": ["0"], "r²SCAN": ["0"]}}, "charge_transition_levels_eV": {"bare": {"0/−1": {"HSE06": 1.75, "HISS": 2.21, "TASK": 1.23, "r²SCAN": 1.24}}, "passivated": "No deep level was found."}, "agreement_of_the_functionals": {"spread_of_the_binding_energy_at_mid-gap": "0.21 eV, or 4% of HSE06's binding energy", "all_give_the_reaction_with_the_elements_one_sign": true, "all_give_one_effect_on_the_gap": true}, "bare_at_mid-gap_in_HSE06": [{"charge": "−1", "net_spin_moment_mu_B": 0, "atoms": [{"atom": "N2", "bonds_angstrom": {"Al16": 1.792, "Ga18": 1.838, "Ga28": 1.846}, "bond_angles_degrees": [113.8, 115.6, 116.7], "iao_charge": -0.99, "iao_charge_in_the_clean_stack": -0.88}], "largest_move_of_a_host_atom_angstrom": {"within 5 Å": 0.15, "beyond": 0.05}, "localised_orbitals": [{"eV": 1.32, "spin": "both", "filling": 1.0, "share_on_the_near_atoms": 0.92, "largest_shares": {"N2": 0.64}}], "included_correction_for_periodic_images_eV": 0.13}], "passivated_in_HSE06": [{"charge": "0", "net_spin_moment_mu_B": 0, "atoms": [{"atom": "N2", "bonds_angstrom": {"H175": 1.024, "Al16": 1.893, "Ga18": 1.934, "Ga28": 1.946}, "bond_angles_degrees": [106.1, 106.4, 107.9, 111.0, 111.9, 113.1], "iao_charge": -0.88, "iao_charge_in_the_clean_stack": -0.88}, {"atom": "H175", "bonds_angstrom": {"N2": 1.024}, "iao_charge": 0.33, "iao_charge_in_the_clean_stack": 0.33}], "distances_across_the_defect_angstrom": {"N2–H175": 1.02}, "largest_move_of_a_host_atom_angstrom": {"within 5 Å": 0.0, "beyond": 0.0}, "included_correction_for_periodic_images_eV": 0.0, "near_atoms_angstrom": {"H175": [0.01, -0.01, -0.51], "N2": [-0.01, 0.01, 0.51], "Al16": [-0.46, -1.73, 1.12], "Ga18": [1.74, 0.59, 1.08], "Ga28": [-1.37, 1.32, 1.0], "O167": [-0.37, -1.89, -1.76], "O162": [0.84, 1.94, -1.92], "N1": [0.83, -2.97, 0.53], "O163": [-1.93, 1.53, -1.98], "N9": [-2.16, -2.25, 0.59], "Si205": [0.8, -2.82, -1.23], "N3": [-0.89, 3.06, 0.37], "N4": [3.09, -0.69, 0.61], "Ga161": [-0.72, 2.81, -1.59], "Ga165": [-2.12, -2.17, -1.39], "N31": [-0.42, -1.74, 2.98], "N43": [-1.36, 1.31, 2.94], "N33": [1.76, 0.62, 3.02], "Ga47": [-0.02, 0.06, 3.6]}}], "hydrogen's_vibrations_in_r²SCAN": {"charge": "0", "stretches_with_only_that_bond's_atoms_moving_per_cm": [{"bond": "N2–H175", "length_angstrom": 1.026, "with_H": {"harmonic": 3363, "anharmonic_fundamental": 3208}, "with_D": {"harmonic": 2457, "anharmonic_fundamental": 2374}}], "harmonic_modes_of_its_H_with_all_other_atoms_held_per_cm": [929, 1034, 3258], "their_zero_point_energy_eV": {"H": 0.324, "D": 0.229}}, "run_times": ["r²SCAN relaxation in our DFT code, 42 runs (265 to 267 atoms): 43 to 1,714 s each on 16 vCPUs (AMD EPYC, AMD EPYC 9755, Intel Xeon).", "search of the defect's forms with the learned potential PET-MAD, 4 runs (265 to 267 atoms): 137 to 371 s each on 16 vCPUs (AMD EPYC, Intel Xeon).", "r²SCAN single point with a search for lower states in our DFT code, 12 runs (265 to 267 atoms): 136 to 761 s each on 16 vCPUs (AMD EPYC, Intel Xeon).", "r²SCAN rough single points on the proposed forms in our DFT code, 7 runs (265 to 267 atoms): 98 to 257 s each on 16 vCPUs (AMD EPYC, AMD EPYC 9755, AMD EPYC 9R45, Intel Xeon, Intel Xeon 6975P-C).", "HSE06 relaxation in our DFT code (266 atoms): 25 s on one H100.", "HSE06 single point with a search for lower states in our DFT code, 4 runs (265 to 266 atoms): 35 to 72 s each on one H200.", "HSE06 relaxation in our DFT code, 3 runs (265 to 267 atoms): 402 to 839 s each on 32 vCPUs (AMD EPYC, Intel Xeon).", "HSE06 relaxation in our DFT code, 7 runs (265 to 267 atoms): 410 to 1,667 s each on 16 vCPUs (AMD EPYC, Intel Xeon).", "HISS single point with a search for lower states in our DFT code, 2 runs (265 atoms): 49 to 55 s each on one H200.", "HISS single point with a search for lower states in our DFT code (266 atoms): 73 s on one H100.", "TASK single point with a search for lower states in our DFT code, 3 runs (265 to 266 atoms): 122 to 236 s each on 16 vCPUs (AMD EPYC).", "relaxations with a learned potential, and not DFT, 7 runs (266 to 267 atoms): 6 to 17 s each on one shared H100.", "HSE06 single point with a search for lower states in our DFT code, 4 runs (266 to 267 atoms): 750 to 1,305 s each on 32 vCPUs (AMD EPYC, Intel Xeon).", "HISS single point with a search for lower states in our DFT code (266 atoms): 1,818 s on 32 vCPUs (Intel Xeon).", "r²SCAN displacements of hydrogen in our DFT code (266 atoms): 583 s on 16 vCPUs (AMD EPYC)."]}